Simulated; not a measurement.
{"formula": "Rb3Cu2F6", "space_group": "I4/mmm", "property": "relaxed structure and formation energy", "method": {"name": "r²SCAN+U (U = 3 eV on Cu)", "program": "dft", "known_error": "On oxides, oxysalts and halides of mono- and divalent Cu in our tests, each left out of the fit of its elements' energies, it missed measured formation enthalpies by 0.02 eV per atom on average. Its competing phases and elements may have used any of our builds. Put on one zero, their energies agreed within 0.13 meV per atom in nine of ten, but about one magnetic run in fifty ended in another state."}, "notes": ["A learned potential took the relaxation's first steps, and DFT finished it. No distortion of lower symmetry was looked for, except any that an order of spins or orbitals brings, so the crystal may be unstable against one.", "The hull is built from a list of measured and predicted phases of these elements, in the same method. Most of those were relaxed by a learned potential and then loosely by DFT, which in a few left the potential's cell as it was.", "The energies of the metals with a U, and of O₂, F₂ and Cl₂, each have a shift that is fitted to measured formation enthalpies.", "The states at the Fermi level are averaged over about 0.1 eV.", "A label such as Rb1 counts that element's sites, in the structure's order.", "The formation energy is relative to bcc Rb, Cu's fitted energy and F₂'s fitted energy.", "Our list of phases has no other structure of this formula, so none was compared.", "r²SCAN+U can choose the wrong magnetic order, or give one to a crystal that really has none."], "caution": "Some of these results are doubtful; see the notes after them.", "structure": {"cell": {"a": 4.037, "c": 22.687}, "sites": [["Rb", "2a", 0, 0, 0], ["Rb", "4e", 0, 0, 0.1845], ["Cu", "4e", 0, 0, 0.4007], ["F", "4e", 0, 0, 0.3082], ["F", "8g", 0, 0.5, 0.0867]], "relaxed_in": "r²SCAN+U (U = 3 eV on Cu)", "before_relaxation": {"source": "a calculated one from the Alexandria database", "space_group": "I4/mmm", "cell": {"a": 4.07, "c": 23.21}, "sites": [["Rb", "2a", 0, 0, 0], ["Rb", "4e", 0, 0, 0.1858], ["Cu", "4e", 0, 0, 0.4022], ["F", "4e", 0, 0, 0.3084], ["F", "8g", 0, 0.5, 0.0864]]}}, "values": {"formation_energy_eV_per_atom": -2.36, "energy_above_hull_meV_per_atom": 94, "band_gap_eV": 0.0, "states_at_fermi_level_per_eV_per_atom": 0.17, "unenhanced_sommerfeld_coefficient_mJ_per_K2_per_mol_of_atoms": 0.41, "density_g_per_cm3": 4.47, "volume_Å3_per_atom": 16.8, "magnetic_order": "ferromagnetic", "kind_of_order_is_decided_in_this_method": false, "net_moment_μB_per_formula_unit": 1.0, "dimensions_of_bonding": 3, "is_polar": false, "nearest_neighbours_Å": {"Cu–F": 2.04, "Rb–F": 2.81}, "neighbours": {"Rb1": "8 F at 2.82 Å [distorted RbF₈ cube]", "Rb2": "9 F (1 at 2.81, 4 at 2.86 and 4 at 3.00 Å)", "Cu": "5 F (4 at 2.04 and 1 at 2.10 Å) [CuF₅ square pyramid]", "F1": "1 Cu at 2.10 Å and 5 Rb (1 at 2.81 and 4 at 2.86 Å)", "F2": "2 Cu at 2.04 Å (164° apart) and 4 Rb (2 at 2.82 and 2 at 3.00 Å)"}, "shortest_distances_of_other_pairs_Å": {"Rb–Cu": 3.45}, "lowest_mixture_of_other_formulas": [{"formula": "Rb2CuF4", "space_group": "Cmce", "share_of_atoms": 0.955, "formation_energy_eV_per_atom": -2.571, "structure_is_by_analogy": true}, {"formula": "Cu", "share_of_atoms": 0.045}], "energy_above_that_mixture_meV_per_atom": 94}, "notes_on_the_results": {"notes": ["Through its 5 F, Cu shares corners with 4 Cu (Cu–F–Cu 164°). That count leaves out Rb.", "The lowest calculated mixture of competing phases rests on the fitted energy of Cu, with which that metal's compounds are usually off by 0.1 eV for each of its atoms, and seldom by over 0.3. Alloys and other metal-rich compounds of Cu are left out in r²SCAN+U, and one of them might lower the mixture.", "The magnetic order is undecided, since the lowest states are too close to rank with confidence.", "The Cu ions lie on a symmetry axis and, by a rough count from the net moment, may have their d level partly filled, and no run started from a Jahn–Teller distortion that alternates from ion to ion. So r²SCAN+U could have missed a gap that needs such a distortion, or an order of the orbitals or charges.", "Occupations of the d shells' natural orbitals, out of 1 for each spin, with U = 3 eV on Cu: Cu, majority 1.00 × 3, 0.99 × 2 and minority 1.00 × 3, 0.98, 0.60.", "The electrons with a U may settle in several states, and this is the lowest that a search found in this cell.", "Its electrons could fill whole bands, but these overlap the next by at least 1.52 eV.", "The crystal comes out as a metal with its U, which suits insulators: a U favours moments, and an order of charges or orbitals that would open a gap can be missed."]}, "run_times": {"relaxation_and_ground_state": ["The learned potential PET-MAD, first guess at the structure, which DFT may not use (11 atoms): 10 s on 4 vCPUs (Intel Xeon).", "r²SCAN+U single point, 11 runs: from 8 s (11 atoms, 25 k-points, spin-polarised, light settings) to 37 s (11 atoms, 100 k-points, spin-polarised, light settings) on 4 vCPUs, summing to 3.5 min.", "r²SCAN+U single point, 6 runs (spin-polarised): from 13 s (22 atoms, 64 k-points, light settings) to 20 s (22 atoms, 100 k-points, light settings) on 16 vCPUs (Intel Xeon), summing to 94 s.", "r²SCAN+U search for the lowest filling of the orbitals, 2 runs (11 atoms, 25 k-points, spin-polarised, light settings): 8 to 11 s each on 4 vCPUs.", "r²SCAN+U relaxation (11 atoms, 243 k-points, spin-polarised, 5 steps): 21 s on 16 vCPUs (Intel Xeon).", "r²SCAN+U single point with band energies, 2 runs (11 atoms, 576 k-points, spin-polarised): 9 s (bands at 6 k-points) and 34 s (bands at 106 k-points) on 16 vCPUs.", "Together these used 58 vCPU-minutes."]}}